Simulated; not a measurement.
{"formula": "WCr3B2", "space_group": "Fmm2", "property": "optical response and colour of a metal", "method": {"name": "r²SCAN", "program": "dft", "known_error": "In our tests on 21 metals, its reflectance near 633 nm missed the measured one by 4 percentage points in the median, but by 19 to 28 in copper, TiN and AuAl₂, and in an earlier test by 38 in VN."}, "notes": ["The spectrum is that of independent particles, without local fields or spin–orbit coupling. The free electrons' damping isn't calculated, but taken as 0.1 eV. The transitions between bands are smeared by 0.1 eV, and their lifetimes, which would smooth peaks and dips, are left out.", "A reflectance is a flat surface's at normal incidence, and the colour is that of its mirror reflection in daylight. They and ε are means over polarisations. The film is free-standing and has that mean ε, and the sunlight is AM1.5G. The sphere is far smaller than the wavelength, and a value for a range is a mean over photon energy.", "These are the figures of the magnetic order that is given, and can change much with that order. The plasma energy and colour can be far off if the moments are false.", "The lowest plasmon is taken as the first energy at which ε₁ rises through zero with an ε₂ under 2, or under 5 if that zero is sharp.", "The remaining notes are on the crystal's structure and ground state.", "r²SCAN puts the magnetic metals Cr, Fe and Co too low in energy beside many of their compounds, so one that has been made can seem unstable, most of all where that element is among its competing phases.", "r²SCAN can give a metal moments that are too large, or that the real one lacks, and can choose the wrong order."], "values": {"unscreened_plasma_energy_of_free_electrons_eV": 3.55, "least_unscreened_plasma_energy_over_polarisations_eV": 3.03, "polarisation_of_plasmon_and_onset": "along a", "lowest_plasmon_eV": null, "interband_onset_eV": null, "reflectance_percent": {"450 nm": 54, "550 nm": 57, "633 nm": 58, "650 nm": 58}, "permittivity_at_633_nm": {"ε1": 6.1, "ε2": 32}, "interband_ε2": {"0.5 eV": 79, "0.75 eV": 43, "1 eV": 30, "1.25 eV": 28, "1.5 eV": 33, "2 eV": 31, "3 eV": 20, "5 eV": 14}, "colour_CIELAB": {"L*": 80, "a*": 1, "b*": 3, "C*": 3}, "sunlight_absorbed_by_an_opaque_piece_percent": 41, "daylight_through_a_10_nm_film_percent": 15, "width_of_hyperbolic_range_eV": 0.0, "absorption_of_a_small_sphere_in_water_um2_per_um3": {"400 to 700 nm": 10, "700 to 1350 nm": 4.0}, "mean_interband_ε2_from_800_to_2500_nm": 39}, "structure": {"cell": {"a": 4.396, "b": 7.476, "c": 7.443}, "sites": [["W", "4a", 0, 0, 0], ["Cr", "4a", 0, 0, 0.3335], ["Cr", "8c", 0, 0.1702, 0.6614], ["B", "8b", 0.25, 0.25, 0.4088]], "relaxed_in": "r²SCAN", "starting_structure": "a calculated one from the Open Quantum Materials Database"}, "ground_state": {"method": "r²SCAN", "program": "dft", "energy_above_hull_meV_per_atom": 106, "magnetic_order": "antiferromagnetic"}, "notes_on_the_results": {"notes": ["The free electrons' plasma energy is 3.55 eV (4.4 along a, 3.0 along b and 3.0 along c). The plasmon is given for light polarised along a, where the crystal conducts best. That polarisation's ε₁ first rises through zero at 1.27 eV, but with an ε₂ of 20 that is too damped to count as a plasmon. That polarisation has no plasmon up to 24 eV.", "For light polarised along a, the ε₂ of the transitions between bands is already over 1 at 0.3 eV, the lowest energy that is looked at, so no onset is given.", "At 633 nm, depending on the polarisation, it reflects 54% along a, 59% along b and 61% along c, a contrast of 6 points by the unrounded values.", "The absorption of a small sphere of it in water has no strong, clear peak between 0.5 and 5 eV, but rises to 37 μm² per μm³ by 5 eV. The sphere's plasmon needs ε₁ near −3.5 and a small ε₂.", "From 3.43 eV to 4.67 eV, ε₁ is negative for one polarisation and positive for another, and that is the widest of several such stretches. But to count as hyperbolic it has to be larger in size than ε₂ in both, and no such range is 0.05 eV wide. Within that stretch it comes nearest at 3.96 eV, where ε is 2.4 + 17i along a, −1.3 + 15i along b and −0.64 + 17i along c."]}, "run_times": {"this_property": ["r²SCAN single point with independent-particle optics (6 atoms, 1,372 k-points, 75 bands, k·p interpolation between the k-points, spin-polarised): 81 s on 16 vCPUs (AMD EPYC)."]}}